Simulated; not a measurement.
{"formula": "V3Mo2B6", "space_group": "Cmmm", "property": "electric field gradients and quadrupole couplings", "method": {"name": "r²SCAN", "program": "dft", "known_error": "In our tests on 74 crystals, 83 quadrupole couplings of various elements lay typically 10% from the measured ones, and within 25% four times in five, though small ones can be far off."}, "notes": ["The gradients are for atoms at rest. Vzz is the tensor's principal value of largest size. A coupling is the size of eQVzz/h, for the isotope's tabulated quadrupole moment Q (Stone, IAEA, INDC(NDS)-0833, 2021). A site's number counts its element's sites in the structure's order."], "caution": "Some of these results are doubtful; see the notes after them.", "structure": {"cell": {"a": 3.018, "b": 21.65, "c": 3.079}, "sites": [["V", "2a", 0, 0, 0], ["V", "4j", 0, 0.1963, 0.5], ["Mo", "4i", 0, 0.3824, 0], ["B", "4i", 0, 0.2729, 0], ["B", "4j", 0, 0.0831, 0.5], ["B", "4j", 0, 0.4604, 0.5]], "relaxed_in": "r²SCAN", "starting_structure": "a calculated one, made by putting other elements into a structure from the Materials Project or the Crystallography Open Database and relaxing it with the learned potential PET-OMat"}, "values": {"sites": {"V1": {"Vzz_1e21_V_per_m2": 1.57, "asymmetry": 0.54, "isotope": "51V", "quadrupole_coupling_size_MHz": 1.98, "highest_NQR_line_MHz": 0.411}, "V2": {"Vzz_1e21_V_per_m2": -0.51, "asymmetry": 0.52, "isotope": "51V", "quadrupole_coupling_size_MHz": 0.644, "highest_NQR_line_MHz": 0.134}, "Mo": {"Vzz_1e21_V_per_m2": 2.55, "asymmetry": 0.12, "isotope": "95Mo", "quadrupole_coupling_size_MHz": 1.36, "highest_NQR_line_MHz": 0.406}, "B1": {"Vzz_1e21_V_per_m2": 0.11, "asymmetry": 0.02, "Vzz_axis": "along a", "isotope": "11B", "quadrupole_coupling_size_MHz": 0.112, "highest_NQR_line_MHz": 0.056}, "B2": {"Vzz_1e21_V_per_m2": 0.16, "asymmetry": 0.13, "Vzz_axis": "along b", "isotope": "11B", "quadrupole_coupling_size_MHz": 0.158, "highest_NQR_line_MHz": 0.079}, "B3": {"Vzz_1e21_V_per_m2": -0.29, "asymmetry": 0.34, "Vzz_axis": "along b (towards a neighbouring B)", "isotope": "11B", "quadrupole_coupling_size_MHz": 0.289, "highest_NQR_line_MHz": 0.147}}}, "ground_state": {"method": "r²SCAN", "program": "dft", "energy_above_hull_meV_per_atom": 19, "magnetic_order": "none"}, "notes_on_the_results": {"notes": ["By Löwdin's projections, B1's p orbital along the axis of Vzz holds 0.85 electrons, and the two across it 0.94 each on average; B2's p orbital along the axis of Vzz holds 0.89 electrons, and the two across it 0.87 each on average; B3's p orbital along the axis of Vzz holds 0.88 electrons, and the two across it 0.88 each on average. These counts move charge from anions to cations, so they compare only between sites with like neighbours, and to about 0.03 electron. In our tests an imbalance of under 0.2 electron followed the gradient poorly.", "At V1, V2 and Mo, a coarser mesh of k-points may change the gradient by up to a quarter, or by 0.04 × 10²¹ V/m² where it is small."]}, "run_times": {"this_property": ["r²SCAN single point with electric field gradients, 2 runs (11 atoms): 7 s (1,040 k-points) and 12 s (2,520 k-points) on 16 vCPUs (AMD EPYC).", "r²SCAN single point (11 atoms, 1,040 k-points): 9 s on 16 vCPUs (AMD EPYC).", "Together these used 7.5 vCPU-minutes."]}}